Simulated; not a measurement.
{"formula": "Ag2SO4", "space_group": "Fd-3m", "property": "relaxed structure and formation energy", "method": {"name": "r²SCAN", "program": "dft", "known_error": "On oxides and halides in our tests, it missed measured formation enthalpies by 0.07 eV per atom and volumes by 1% on average. Its competing phases and elements may have used any of our builds. Put on one zero, their energies agreed within 0.13 meV per atom in nine of ten, but about one magnetic run in fifty ended in another state."}, "notes": ["A learned potential took the relaxation's first steps, and DFT finished it. No distortion of lower symmetry was looked for, except any that an order of spins or orbitals brings, so the crystal may be unstable against one.", "The hull is built from a list of measured and predicted phases of these elements, in the same method. Most of those were relaxed by a learned potential and then loosely by DFT, which in a few left the potential's cell as it was.", "In our tests the cohesive energies of 22 transition metals missed by 0.4 eV per atom on average, and a compound carries its elements' errors in proportion.", "The formation energy is relative to fcc Ag, orthorhombic S₈ and O₂ molecules.", "r²SCAN puts Cu's and Ag's filled d levels too high, so such a compound's gap is typically 0.8 to 1.5 eV too narrow, and can close."], "structure": {"origin_choice": 2, "cell": {"a": 8.874}, "sites": [["Ag", "16c", 0, 0, 0], ["S", "8b", 0.375, 0.375, 0.375], ["O", "32e", 0.2783, 0.2783, 0.2783]], "relaxed_in": "r²SCAN", "before_relaxation": {"source": "a calculated one from the Open Quantum Materials Database", "space_group": "Fd-3m", "origin_choice": 2, "cell": {"a": 8.882}, "sites": [["Ag", "16c", 0, 0, 0], ["S", "8b", 0.375, 0.375, 0.375], ["O", "32e", 0.278, 0.278, 0.278]]}}, "values": {"formation_energy_eV_per_atom": -0.943, "energy_above_hull_meV_per_atom": 43, "cohesive_energy_eV_per_atom": 3.81, "band_gap_eV": 1.57, "gap_is_direct": true, "least_direct_gap_eV": 1.57, "density_g_per_cm3": 5.93, "volume_Å3_per_atom": 12.48, "magnetic_order": "none", "dimensions_of_bonding": 3, "is_polar": false, "nearest_neighbours_Å": {"S–O": 1.49, "Ag–O": 2.5}, "neighbours": {"Ag": "6 O at 2.50 Å and 6 Ag at 3.14 Å [AgO₆ octahedron, angles 79 to 101°]", "S": "4 O at 1.49 Å", "O": "1 S at 1.49 Å and 3 Ag at 2.50 Å"}, "lowest_mixture_of_other_formulas": [{"formula": "Ag3SO4", "space_group": "Fm-3m", "share_of_atoms": 0.571, "formation_energy_eV_per_atom": -0.901, "structure_is_from": "our own calculations"}, {"formula": "AgSO4", "space_group": "C2/c", "share_of_atoms": 0.429, "formation_energy_eV_per_atom": -1.013, "structure_is_from": "the Materials Project"}], "energy_above_that_mixture_meV_per_atom": 6}, "measured": ["Measured on Ag2SO4 (orthorhombic, Fddd): band gap 3.86 eV (powder, 300 K, UV-vis-NIR diffuse reflectance).", "Measured on Ag2SO4 (Fddd): density 5.4 g/cm³.", "Measured on Ag2SO4 (orthorhombic, Fddd): density 5.45 g/cm³ (302.4 K).", "Measured on Ag2SO4 (Fddd): density 5450 kg/m³ (302 K).", "Measured on Ag2SO4 (II, Fddd): formation enthalpy -170.5 kcal/mol, or -1.0562 eV/atom (298 K).", "Measured on Ag2SO4 (II, Fddd): formation enthalpy -170.5 kcal/mol (298 K).", "Measured on Ag2SO4 (Fddd): formation enthalpy -716 kJ/mol (298.15 K, evaluated thermochemical table).", "Measured on Ag2SO4 (Fddd): optical gap 3.86 eV (at room temperature, by diffuse reflectance, on a polycrystalline sample).", "Measured on Ag2SO4 (Fddd): volume 13.40 Å³/atom (diffraction)."], "notes_on_the_results": {"notes": ["Through its 6 O, Ag shares edges with 6 Ag, and corners with 6 S. Through its 4 O, S shares corners with 12 Ag.", "The crystal lies 43 meV per atom above another structure of this formula, one from the Materials Project in space group Fddd. That structure has a formation energy of −0.986 eV per atom and 13.7 Å³ per atom, and is listed with 14 atoms in its primitive cell. On its own mesh of k-points, that structure's gap is 1.7 eV in r²SCAN. The Materials Project or the COD lists a sample in that space group.", "No moments survive from a start with parallel spins.", "The band gap is direct, at Γ."]}, "run_times": {"relaxation_and_ground_state": ["The learned potential PET-MAD, first guess at the structure, which DFT may not use (14 atoms): 8 s on 4 vCPUs (AMD EPYC).", "r²SCAN single point, 2 runs (14 atoms): 6 s (6×6×6 k-mesh) and 9 s (4×4×4 k-mesh, spin-polarised) on 4 vCPUs (AMD EPYC).", "r²SCAN relaxation (14 atoms, 4×4×4 k-mesh, 2 steps): 7 s on 4 vCPUs (AMD EPYC).", "r²SCAN single point with band energies, 2 runs (14 atoms, 4×4×4 k-mesh): 6 s (bands at 2 k-points) and 10 s (bands at 32 k-points) on 4 vCPUs (AMD EPYC).", "Together these used 3.1 vCPU-minutes."]}}